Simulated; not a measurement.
{"formula": "CaZrO3", "space_group": "Pnma", "property": "point defect", "of": {"defect": "O vacancy", "site": ["O", "4c", 0.4583, 0.25, 0.6078]}, "method": {"name": "DD-RSH-CAM supercell at one k-point, with the atoms relaxed from where r²SCAN left them after a search in PBEsol, and corrected for its size, with r²SCAN's changes of energy in a larger supercell of 200 atoms", "program": "VASP 6.6.1, with our DFT code for the band gap and the permittivities, and pydefect 0.10.1 for the correction", "known_error": "Seven anion vacancies' levels were 0.2 eV from measured ones on average; those tests had no larger supercell and no relaxation in the hybrid."}, "notes": ["An element's sites are numbered in the order in which the structure lists them.", "The remaining notes are on the crystal's structure and ground state.", "The gap in r²SCAN is typically 20 to 30% too narrow, by our tests."], "caution": "Some of these results are doubtful; see the notes after them.", "structure": {"cell": {"a": 5.771, "b": 8.013, "c": 5.579}, "sites": [["Ca", "4c", 0.0516, 0.25, 0.4862], ["Zr", "4a", 0, 0, 0], ["O", "4c", 0.4583, 0.25, 0.6078], ["O", "8d", 0.2002, 0.5573, 0.6975]], "relaxed_in": "r²SCAN", "starting_structure": "a measured one from the Crystallography Open Database"}, "values": {"host_band_gap_eV": 7.02, "stable_charges": [2, 1, 0], "further_charges_may_be_stable": true, "transition_levels": [{"charges": "+2/+1", "above_valence_band_eV": 4.54, "below_conduction_band_eV": 2.48}, {"charges": "+1/0", "above_valence_band_eV": 5.47, "below_conduction_band_eV": 1.55}], "capture_of_a_carrier": {"charge_before": 1, "captures": "hole", "zero_phonon_line_eV": 4.54, "relaxation_energy_eV": 1.11, "mean_phonon_energy_meV": 58, "huang_rhys_factor": 19.0, "classical_barrier_to_nonradiative_capture_eV": 2.66, "emission_peak_if_radiative_eV": 3.43, "emission_width_at_300_K_eV": 0.66}}, "ground_state": {"method": "r²SCAN", "program": "our DFT code", "energy_above_hull_meV_per_atom": 0, "magnetic_order": "none"}, "notes_on_the_results": {"notes": ["Charges from +2 to 0 were calculated, in a supercell of 80 atoms whose images lie 11.2 Å apart. There, at one mean-value k-point, away from Γ, VASP relaxed 18 defect structures with PBEsol, and then, with r²SCAN, the best at each charge that the defect held. A relaxation stops, often at its first step in the second functional, once it is predicted to gain under 4 meV more in the first or 8 meV in the second, and that gain is counted. One that runs out of steps may have up to 50 meV left. The size correction (after Kumagai and Oba) uses a static permittivity of 29 to 53 by axis. Each of two sites of O had its own search through the charges. The numbers here are for the site O1, on which the defect costs least in r²SCAN, to within 0.1 eV, in mid-gap.", "VASP then relaxed the perfect cell and three of the defect's structures in DD-RSH-CAM, on the same lattice. The perfect cell's atoms moved by up to 0.03 Å, which gained 0.11 eV, and the defect's structures were given the same moves beforehand. The valence-band top is the perfect cell's highest level, moved by r²SCAN's step from its k-point to the true top. The gap of 7.02 eV is DD-RSH-CAM's by our DFT code on r²SCAN's structure, plus the 0.04 eV by which relaxing widened it at the cell's k-point. DD-RSH-CAM's share of exact exchange falls from 100% at short range to 24% at long range, which is the inverse of the crystal's electronic permittivity, and is half way between at 0.3 Å. Where a band edge is made of d levels whose shell isn't full, DD-RSH-CAM's gap can be far too wide: by 1 to 3 eV in the monoxides from MnO to NiO (Liu et al., 2020, J. Phys.: Condens. Matter 32, 015502). In our tests it is 0.7 eV too wide in TiO₂, whose shell is empty, and in LiCoO₂, whose cobalt has no moment, it is 6.5 eV where HSE06 gives 4.2.", "With r²SCAN, VASP also relaxed the states that are stable or nearly so in a larger supercell, of 200 atoms whose images lie 14.9 Å apart, and corrected them likewise. That changed their energies by −0.03 eV at +2, +0.02 eV at +1 and +0.06 eV at 0. DD-RSH-CAM wasn't run in that cell, and its energies at those charges are given the same changes.", "As the Fermi level rises through the gap, the defect's charge goes from +2 to +1, then 0. (+2/+1) lies 4.54 eV above the valence-band top and 2.48 eV below the conduction-band bottom. (+1/0) lies 5.47 eV above the valence-band top and 1.55 eV below the conduction-band bottom.", "Counting from the valence-band top, the study from r²SCAN's energies, in HSE06's gap of 5.6 eV, has (+2/+1) at 3.69 eV; (+1/0) at 4.61 eV. That puts (+2/+1) 1.95 eV and (+1/0) 1.03 eV below HSE06's conduction-band bottom.", "At a charge of +2, its 2 nearest Zr (at first 2.10 Å away) move about 0.25 Å outwards, and its 2 nearest Ca (at first 2.34 to 2.46 Å away) move about 0.2 Å outwards. At a charge of +1, with one unpaired electron and 51% of the atoms' spin on two Zr and one Ca, its 2 nearest Zr (at first 2.10 Å away) move about 0.15 Å outwards, and its 2 nearest Ca (at first 2.34 to 2.46 Å away) move about 0.1 Å outwards. At a charge of 0, its 2 nearest Zr (at first 2.10 Å away) move about 0.05 Å outwards, and its 2 nearest Ca (at first 2.34 to 2.46 Å away) move about 0.05 Å outwards.", "The defect's own relaxation in DD-RSH-CAM gained 0.02 eV at +2, 0.03 eV at +1 and 0.03 eV at 0.", "At a charge of +1 the defect can capture a hole from the valence-band top, which frees 4.54 eV. The atoms then move, by 2.2 amu^½ Å in mass-weighted distance, and give 1.11 eV to phonons, so the emission peaks at 3.43 eV. Of that relaxation, 0.37 eV is the correction for the cell's size, mostly for the ions' polarisation beyond it. The motion and its forces are only those within the cell. By the forces that set off that motion, the phonons' mean energy is 58 meV, and so the Huang–Rhys factor is 19. That makes the band 0.60 eV wide at half its height in the cold, and 0.66 eV at 300 K. The two states' parabolas cross 2.7 eV up, which is the classical barrier to capture without light. Any error in DD-RSH-CAM's gap passes into these energies. Stiff modes rule the phonons' mean energy, so the Huang–Rhys factor is a lower bound. This hybrid's light wasn't checked against measurement.", "No run was made at a negative charge, since the search stops where PBEsol shows no level of the defect's own for more electrons, so such a state isn't ruled out.", "The levels on the other site are only for information, and are from r²SCAN's energies in the first supercell, counted from HSE06's valence-band top. On O2 it costs 0.06 eV more in mid-gap, and has (+2/+1) at 3.63 eV; (+1/0) at 4.57 eV; (0/−1) at 5.37 eV; (−1/−2) at 5.46 eV.", "The remaining notes are on the crystal's structure and ground state.", "Learned potentials relaxed some other structures of this formula and put them higher, and DFT didn't calculate them, so one may still be lower."]}, "run_times": {"this_property": ["Our DFT code, r²SCAN DFPT permittivity and Born charges with their ground state (20 atoms, 36 k-points, further k-points of its own for the field's response): 13 s on 16 vCPUs (AMD EPYC).", "Our DFT code, RPA@r²SCAN dielectric matrix at one q-point with its ground state (20 atoms, 2 k-points, 1,076 empty bands, 150 eV screening cutoff): 20 s on 16 vCPUs (AMD EPYC).", "Our DFT code, DD-RSH-CAM single point (20 atoms, 24 k-points): 47 s on 16 vCPUs (AMD EPYC).", "Our DFT code, DD-RSH-CAM's screened stand-in single point with band energies (20 atoms, 24 k-points, bands at 5 k-points): 76 s on 16 vCPUs (AMD EPYC).", "Our DFT code, r²SCAN single point (20 atoms, 36 k-points): 9 s on 4 vCPUs (Intel Xeon 6975P-C).", "Our DFT code, HSE06 single point with band energies (20 atoms, 24 k-points, bands at 5 k-points): 79 s on 16 vCPUs (Intel Xeon).", "Our DFT code, r²SCAN single point with band energies (20 atoms, 90 k-points, bands at 4 k-points): 9 s on 4 vCPUs (AMD EPYC 9R45).", "Our DFT code, r²SCAN DFPT Γ-point phonons, permittivity and Born charges with their ground state (20 atoms, 36 k-points, further k-points of its own for the field's response): 32 s on 16 vCPUs (AMD EPYC).", "pydefect, finite-size charge corrections, 26 runs: 2 to 4 s each on 4 vCPUs, summing to 63 s.", "Its runs, timed or not, include those on the perfect crystal, and the semilocal search for the defect's structures."]}}